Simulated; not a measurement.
{"formula": "MgGa2GeN4", "space_group": "I-42m", "property": "point defect", "of": {"defect": "N vacancy"}, "method": {"name": "HSE06 supercell at one k-point, with the atoms held where r²SCAN left them after a search in PBEsol, and corrected for its size", "program": "VASP 6.6.1, with our DFT code for the band gap and the permittivities, and pydefect 0.10.1 for the correction", "known_error": "Seven anion vacancies' levels were 0.5 eV from measured ones on average."}, "notes": ["Charges from +3 to −1 were calculated, in a supercell of 80 atoms whose images lie 9.9 Å apart. There, at one mean-value k-point, away from Γ, VASP relaxed 13 defect structures with PBEsol, and then, with r²SCAN, the best at each charge that the defect held. A relaxation stops, often at its first step in the second functional, once it is predicted to gain under 4 meV more in the first or 8 meV in the second, and that gain is counted. One that runs out of steps may have up to 50 meV left. The size correction (after Kumagai and Oba) uses a static permittivity of 9.1 to 9.7 by axis.", "The remaining notes are on the crystal's structure and ground state.", "The gap in r²SCAN is typically 20 to 30% too narrow, by our tests."], "caution": "Some of these results are doubtful; see the notes after them.", "structure": {"cell": {"a": 4.574, "c": 8.815}, "sites": [["Mg", "2a", 0, 0, 0], ["Ga", "4d", 0, 0.5, 0.25], ["Ge", "2b", 0, 0, 0.5], ["N", "8i", 0.2319, 0.2319, 0.3742]], "relaxed_in": "r²SCAN", "starting_structure": "a calculated one from the Alexandria database"}, "values": {"host_band_gap_eV": 3.43, "stable_charges": [3, 2, 1, 0, -1], "transition_levels": [{"charges": "+3/+2", "above_valence_band_eV": 0.37, "below_conduction_band_eV": 3.06}, {"charges": "+2/+1", "above_valence_band_eV": 0.47, "below_conduction_band_eV": 2.96}, {"charges": "+1/0", "above_valence_band_eV": 2.94, "below_conduction_band_eV": 0.49}, {"charges": "0/-1", "above_valence_band_eV": 3.22, "below_conduction_band_eV": 0.2}]}, "ground_state": {"method": "r²SCAN", "program": "our DFT code", "energy_above_hull_meV_per_atom": 24, "magnetic_order": "none"}, "notes_on_the_results": {"notes": ["VASP then ran HSE06 on five of the defect's structures and on the perfect cell, with the atoms held. Those are the states that were stable in r²SCAN or might become so, and the hybrid hasn't tested any other charge. The valence-band top is the perfect cell's highest level, moved by r²SCAN's step from its k-point to the true top, and the gap of 3.4 eV is HSE06's by our DFT code.", "As the Fermi level rises through the gap, the defect's charge goes from +3 to +2, then +1, then 0, then −1. (+3/+2) lies 0.37 eV above the valence-band top and 3.06 eV below the conduction-band bottom. (+2/+1) lies 0.47 eV above the valence-band top and 2.96 eV below the conduction-band bottom. (+1/0) lies 2.94 eV above the valence-band top and 0.49 eV below the conduction-band bottom. (0/−1) lies 3.22 eV above the valence-band top and 0.20 eV below the conduction-band bottom.", "Counting from the valence-band top, the study from r²SCAN's energies, in the same gap, has (+3/+2) at 0.29 eV; (+2/+1) at 0.48 eV; (+1/0) at 2.81 eV; (0/−1) at 3.19 eV.", "At a charge of +3, its nearest Ge (at first 1.87 Å away) moves about 0.4 Å outwards, its 2 nearest Ga (at first 1.96 Å away) move about 0.4 Å outwards, and its nearest Mg (at first 2.06 Å away) moves about 0.25 Å outwards. At a charge of +2, with one unpaired electron and 53% of the atoms' spin on one Ge and three N, its nearest Ge (at first 1.87 Å away) moves about 0.1 Å outwards, its 2 nearest Ga (at first 1.96 Å away) move about 0.25 Å outwards, and its nearest Mg (at first 2.06 Å away) moves about 0.1 Å outwards. At a charge of +1, its nearest Ge (at first 1.87 Å away) moves about 0.1 Å inwards, its 2 nearest Ga (at first 1.96 Å away) move about 0.1 Å outwards, and its nearest Mg (at first 2.06 Å away) moves about 0.05 Å outwards. At a charge of 0, with one unpaired electron and 42% of the atoms' spin on one Ge and one Ga, its nearest Ge (at first 1.87 Å away) moves about 0.05 Å inwards, its 2 nearest Ga (at first 1.96 Å away) move about 0.05 Å inwards, and its nearest Mg (at first 2.06 Å away) moves about 0.05 Å inwards. At a charge of −1, its nearest Ge (at first 1.87 Å away) moves about 0.05 Å inwards, its 2 nearest Ga (at first 1.96 Å away) move about 0.1 Å inwards, and its nearest Mg (at first 2.06 Å away) moves about 0.15 Å inwards.", "The charge +2 is stable by only 0.05 eV, which is within this method's error, so it may not be stable at all. HSE06 often makes so wide a gap too narrow, by a few tenths of an eV or, in the widest, by over 2 eV, so levels may lie further from one edge or both than is given, and one just inside the true gap may be missed."]}, "run_times": {"this_property": ["Our DFT code, r²SCAN single point (8 atoms, 5×5×5 k-mesh): 6 s on 4 vCPUs (AMD EPYC).", "Our DFT code, HSE06 single point with band energies (8 atoms, 5×5×5 k-mesh, bands at 1 k-point): 22 s on 16 vCPUs (AMD EPYC).", "Our DFT code, r²SCAN single point with band energies (8 atoms, 245 k-points, bands at 4 k-points): 7 s on 4 vCPUs (AMD EPYC).", "Our DFT code, r²SCAN DFPT Γ-point phonons, permittivity and Born charges with their ground state (8 atoms, 147 k-points, further k-points of its own for the field's response): 18 s on 16 vCPUs (AMD EPYC).", "pydefect, finite-size charge corrections, 18 runs: 2 to 3 s each on 4 vCPUs, summing to 41 s.", "Its runs, timed or not, include those on the perfect crystal, and the semilocal search for the defect's structures."]}}